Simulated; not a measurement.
{"formula": "Na3Sc3ZrS8", "space_group": "R-3m", "property": "refractive index and optical absorption", "method": {"name": "r²SCAN by independent particles, moved to HSE06's gap, without excitons, local fields, phonons or spin–orbit coupling", "program": "dft", "known_error": "In our tests on 54 crystals with direct gaps over 1.2 eV, it missed the refractive index measured below the gap by 3% on average, while Abbe numbers were about a quarter too high, and absorption near the edge was often only half the measured."}, "notes": ["The onsets share the error of HSE06's gap. In our tests on 150 semiconductors to which it gave 1 to 4 eV, HSE06 missed the measured gap by 0.3 eV on average, and was up to about 1 eV too narrow in ionic ones.", "The remaining notes are on the crystal's structure and ground state.", "The gap in r²SCAN is typically 20 to 30% too narrow, by our tests."], "values": {"refractive_index_at_long_wavelengths": 2.4, "electronic_permittivity": 5.77, "refractive_index_at_589_nm": 2.6, "refractive_index_at_589_nm_by_polarisation": {"across c": 2.7, "along c": 2.37}, "birefringence_at_long_wavelengths": 0.229, "birefringence_at_589_nm": 0.329, "abbe_number": null, "onset_of_direct_absorption_at_1_per_μm_eV": 2.64, "onset_above_band_gap_eV": 0.24, "onset_of_direct_absorption_at_10_per_μm_eV": 3.3, "direct_absorption_at_589_nm_per_μm": 0, "efficiency_of_an_ideal_solar_cell_0.5_μm_thick_by_direct_absorption_percent": 9.5}, "structure": {"cell": {"a": 7.475, "c": 19.931}, "sites": [["Na", "9d", 0.5, 0, 0.5], ["Sc", "9e", 0.5, 0, 0], ["Zr", "3a", 0, 0, 0], ["S", "6c", 0, 0, 0.2613], ["S", "18h", 0.1658, 0.8342, 0.0716]], "relaxed_in": "r²SCAN", "starting_structure": "a calculated one from the Alexandria database"}, "ground_state": {"method": "r²SCAN", "program": "dft", "energy_above_hull_meV_per_atom": 0, "magnetic_order": "none"}, "notes_on_the_results": {"notes": ["Every transition is moved up by 0.61 eV, which makes the least direct gap 2.41 eV, as in HSE06. That is also its band gap.", "The transition across r²SCAN's least direct gap, at Γ, is weak: its Kane energy 2|p|²/m is 0.03 eV, as a mean over polarisations (0.04 across c and 0.00 along c). That is summed over the 2 transitions within about 0.03 eV of the lowest. The first transition at that point whose mean Kane energy is 1 eV or more lies 0.85 eV higher.", "Some polarisation reaches 1 per μm at 2.58 eV, and at 3.05 eV all of them do, a spread of 0.48 eV. By axis, it is first reached at 2.58 eV across c and 3.05 eV along c.", "Up to 9 eV, the mean ε₂, smoothed by 0.1 eV, has peaks of 9.2 at 3.7 eV and 8.6 at 5.9 eV.", "The mean index rises by 0.2143 from 656 to 486 nm, for an Abbe number of 7.5, which doesn't count, since the crystal absorbs at or near those wavelengths.", "Sunlight (AM1.5G) offers 7.4 mA/cm² above the band gap of 2.41 eV, of which a film 500 nm thick on a mirror, with no reflection at its front, absorbs 4.9. With only the radiative loss of a perfect absorber with that gap, a film's efficiency would be 9.5%."]}, "run_times": {"this_property": ["HSE06 single point with band energies (15 atoms, 3×3×3 k-mesh, bands at 3 k-points): 19 s on 16 vCPUs (Intel Xeon).", "r²SCAN single point with independent-particle optics (15 atoms, 4×4×4 k-mesh, 141 bands, k·p interpolation between the k-points): 53 s on 4 vCPUs (Intel Xeon).", "r²SCAN single point with independent-particle optics (15 atoms, 4×4×4 k-mesh, 1 k-point for the optics, 45 empty bands): 13 s on 4 vCPUs (Intel Xeon).", "Together these used 9.5 vCPU-minutes."]}}